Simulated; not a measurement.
{"formula": "AlAs", "space_group": "F-43m", "property": "a dopant's or impurity's charge states, levels and formation energy", "of": {"defect": "W on Al's site"}, "series": ["Guests on Al's site in AlAs (F-43m)", "W on Al's site in different crystals"], "results": {"r²SCAN": {"method": {"name": "r²SCAN supercell at one k-point, searched from several starting structures in PBEsol, corrected for its size, and set against HSE06's band edges, with the energies of the states that are stable or nearly so from a larger supercell of 128 atoms", "program": "VASP 6.6.1 for the supercells and the alignment of the band edges, and our DFT code for the host's permittivities, gap in HSE06 and competing phases, with our own scripts for the search, the relaxations and the size correction", "known_error": "As it's run here, against 33 measured levels of 4d and 5d metals on a site (21 in Si or Ge), this method was 0.18 eV off on average, or 14% of the gap (35% at worst), and mostly too high, where guessing mid-gap is 26% off. Any that it didn't find in the gap (5) count as at its edge. That passed our mark. The tests of the method as it's run here weren't blind: the calculation, and our rules for which values count, were refined after results on those cases had been seen, though nothing was fitted to them. Formation energies were checked only for 8 interstitial 3d metals in Si, and were 0.43 eV (16%) from measured ones on average, and mostly too low.", "formation_energies": "They are VASP's, all lowered by 0.06 eV, which is our DFT code's difference from it on single points at a charge of +1, each with its own elements. That is because VASP's PAW files here are lighter."}, "values": {"host_band_gap_in_HSE06_eV": 2.09, "stable_charges": [1, 0, -1], "transition_levels": [{"charges": "+1/0", "above_valence_band_eV": 1.48, "below_conduction_band_eV": 0.61}, {"charges": "0/-1", "above_valence_band_eV": 2.04, "below_conduction_band_eV": 0.05}], "formation_energy_with_fermi_level_at_valence_band_top_eV": {"+2": 1.74, "+1": 1.69, "0": 3.17, "-1": 5.21, "-2": 7.87}, "formation_energy_with_fermi_level_in_mid_gap_eV": 2.73, "growth_for_these_energies": {"favours_the_defect": "most", "chemical_potentials_from_elements_at_0_K_eV": {"W": 0.0, "Al": -1.09}, "in_equilibrium_with": ["elemental W", "solid W₂As₃ from the Materials Project"]}, "unpaired_electrons": {"+1": 2, "0": null, "-1": null}, "capture_of_a_carrier": {"charge_before": 0, "captures": "hole", "zero_phonon_line_eV": 1.48, "relaxation_energy_eV": 0.2, "mean_phonon_energy_meV": 33, "huang_rhys_factor": 6.1, "classical_barrier_to_nonradiative_capture_eV": 2.04, "emission_peak_if_radiative_eV": 1.28, "emission_width_at_300_K_eV": 0.26}}, "bader_charges": {"method": "Bader's partition of r²SCAN's density in our DFT code, on VASP's structures and spins, in units of e. They are usually much smaller than formal charges.", "by_the_cell's_charge": {"+1": {"guest": 1.02, "atom_that_it_replaces": 2.11, "nearest_neighbours": [{"element": "As", "count": 4, "mean_charge": -1.67, "in_the_perfect_crystal": -2.11}]}, "0": {"guest": 0.89, "atom_that_it_replaces": 2.11, "nearest_neighbours": [{"element": "As", "count": 4, "mean_charge": -1.78, "in_the_perfect_crystal": -2.11}]}, "−1": {"guest": 0.72, "atom_that_it_replaces": 2.11, "nearest_neighbours": [{"element": "As", "count": 4, "mean_charge": -1.88, "in_the_perfect_crystal": -2.11}]}}}, "second_code": {"method": "Our DFT code repeated the stable states in r²SCAN as single points on VASP's structures and spins, with its own PAW files and its own energies of the elements. It then searched each for a lower electronic state, with the spin free and the atoms held. The structures, the band edges, any change in a larger supercell and any hydrogen-like estimate are taken from the first calculation, so those aren't checked.", "levels_above_valence_band": {"(+1/0)": {"VASP_eV": 1.48, "dft_eV": 1.48, "difference_as_percent_of_the_gap": -0.1}, "(0/−1)": {"VASP_eV": 2.04, "dft_eV": 2.05, "difference_as_percent_of_the_gap": 0.3}}, "formation_energy_from_the_elements_in_mid_gap": {"VASP_eV": 3.88, "dft_eV": 3.82, "difference_as_percent": -1.5}, "search_by_charge": {"+1": "It found no state more than 0.05 eV lower.", "0": "It found no state more than 0.05 eV lower.", "−1": "It found no state more than 0.05 eV lower."}}}, "HSE06": {"method": {"name": "HSE06 supercell at one k-point, with the atoms relaxed from where r²SCAN left them after a search in PBEsol, and corrected for its size, with r²SCAN's changes of energy in a larger supercell of 128 atoms", "program": "Our DFT code, after the semilocal runs in VASP 6.6.1, with our own scripts for the search, the relaxations and the size correction", "known_error": "As it's run here, against 33 measured levels of 4d and 5d metals on a site (21 in Si or Ge), this method was 0.12 eV off on average, or 10% of the gap (32% at worst), and mostly too high, where guessing mid-gap is 26% off. Any that it didn't find in the gap (6) count as at its edge. That passed our mark. The tests of the method as it's run here weren't blind: the calculation, and our rules for which values count, were refined after results on those cases had been seen, though nothing was fitted to them."}, "values": {"host_band_gap_eV": 2.09, "stable_charges": [1, 0, -1], "transition_levels": [{"charges": "+1/0", "above_valence_band_eV": 1.34, "below_conduction_band_eV": 0.75}, {"charges": "0/-1", "above_valence_band_eV": 1.95, "below_conduction_band_eV": 0.14}], "capture_of_a_carrier": {"charge_before": 0, "captures": "hole", "zero_phonon_line_eV": 1.34, "relaxation_energy_eV": 0.21, "mean_phonon_energy_meV": 35, "huang_rhys_factor": 6.1, "classical_barrier_to_nonradiative_capture_eV": 1.49, "emission_peak_if_radiative_eV": 1.13, "emission_width_at_300_K_eV": 0.26}}}, "DD-RSH-CAM": {"method": {"name": "DD-RSH-CAM supercell at one k-point, with the atoms relaxed from where r²SCAN left them after a search in PBEsol, and corrected for its size, with r²SCAN's changes of energy in a larger supercell of 128 atoms", "program": "Our DFT code, after the semilocal runs in VASP 6.6.1, with our own scripts for the search, the relaxations and the size correction", "known_error": "As it's run here, against 31 measured levels of 4d and 5d metals on a site (21 in Si or Ge), this method was 0.17 eV off on average, or 13% of the gap (32% at worst), and mostly too high, where guessing mid-gap is 25% off. Any that it didn't find in the gap (6) count as at its edge. That passed our mark. It gave no value for 2 more. The tests of the method as it's run here weren't blind: the calculation, and our rules for which values count, were refined after results on those cases had been seen, though nothing was fitted to them."}, "values": {"host_band_gap_eV": 2.23, "stable_charges": [1, 0, -1], "transition_levels": [{"charges": "+1/0", "above_valence_band_eV": 1.39, "below_conduction_band_eV": 0.85}, {"charges": "0/-1", "above_valence_band_eV": 2.01, "below_conduction_band_eV": 0.22}], "capture_of_a_carrier": {"charge_before": 0, "captures": "hole", "zero_phonon_line_eV": 1.39, "relaxation_energy_eV": 0.23, "mean_phonon_energy_meV": 34, "huang_rhys_factor": 6.6, "classical_barrier_to_nonradiative_capture_eV": 1.49, "emission_peak_if_radiative_eV": 1.16, "emission_width_at_300_K_eV": 0.27}}}}, "formation_energy_from_the_elements_in_mid_gap": {"about": "The guest comes from its element at 0 K, and any atom that it replaces returns to its own, so no compound limits their chemical potentials. The Fermi level is in the middle of HSE06's gap, and each method has its own lowest charge there. The elements have r²SCAN's structures and magnetic orders in each method, but for weak moments and moves worth under 0.05 eV, and any change that r²SCAN found in a larger supercell is added in each. Unless it's noted otherwise, the r²SCAN and rev-vdW-DF2 values are VASP's, shifted by our DFT code's difference from it on single points in r²SCAN. The HSE06 value comes from the same code and supercells as its levels, with no dispersion forces. The rev-vdW-DF2 value comes from single points in VASP on r²SCAN's structures and spins, at each charge within 0.5 eV of the lowest in r²SCAN. HSE06's and rev-vdW-DF2's formation energies haven't been checked against measurements. HSE06's value rests on elemental W, and a hybrid is poorly suited to a metal with partly filled d bands.", "r²SCAN": {"program": "VASP, shifted towards our DFT code", "charge": 1, "energy_eV": 3.82}, "HSE06": {"program": "our DFT code", "charge": 1, "energy_eV": 4.01, "by_charge_with_fermi_level_at_valence_band_top_eV": {"+1": 2.96, "0": 4.31, "−1": 6.25}}, "rev-vdW-DF2": {"program": "VASP, shifted towards our DFT code", "charge": 1, "energy_eV": 4.05}, "agreement": {"on_the_sign": "they agree", "spread_eV": 0.23, "spread_as_percent_of_the_mean_size": 6}}, "explaining_quantities": {"about": "These are for the first supercell, and the charges that came out stable, except those whose energy is only an estimate. Each functional relaxes from the last one's structure, and stops once it's predicted to gain under 8 meV more (16 in r²SCAN, after its first step), so distances may be a few hundredths of an Å off its own minimum, or still the last one's. One k-point can split bonds that should be equal, by as much as 6% for a soft centre in a narrow gap, and so a splitting of that size doesn't show a real distortion. A guest's move off its site may be false too. Orbitals are Kohn–Sham ones at the supercell's one k-point, which misses the band edges, and count from that functional's own valence-band top with no correction for the cell's charge, so they aren't transition levels. The nearest atoms needn't all be bonded.", "host_band_edges_on_r²SCAN's_structure_with_the_mean_potentials_aligned": {"r²SCAN": {"valence_band_top_eV": 0.0, "conduction_band_bottom_eV": 1.81}, "HSE06": {"valence_band_top_eV": -0.24, "conduction_band_bottom_eV": 1.85}}, "host_static_permittivity_in_r²SCAN_principal_values": [10.2, 10.2, 10.2], "r²SCAN": {"moments_and_shares": "within VASP's atomic spheres", "nearest_atoms_of_the_replaced_atom_Å": {"As": [2.46, 2.46, 2.46, 2.46]}, "by_charge": {"+1": {"nearest_atoms_Å": {"As": [2.48, 2.48, 2.48, 2.48]}, "guest_off_its_site_Å": 0.05, "largest_move_of_a_host_atom_Å": 0.06, "the_cell's_moment_μB": 2, "moment_on_the_guest_μB": 1.64, "highest_filled_orbital": {"eV": 0.02, "percent_on_the_guest": 64}, "lowest_empty_orbital": {"eV": 1.43, "percent_on_the_guest": 66}}, "0": {"is_settled": false, "nearest_atoms_Å": {"As": [2.5, 2.5, 2.5, 2.51]}, "guest_off_its_site_Å": 0.05, "largest_move_of_a_host_atom_Å": 0.11, "the_cell's_moment_μB": 3, "moment_on_the_guest_μB": 2.17, "highest_filled_orbital": {"eV": 1.21, "percent_on_the_guest": 67}, "lowest_empty_orbital": {"eV": 1.8, "percent_on_the_guest": 65}}, "-1": {"is_settled": false, "nearest_atoms_Å": {"As": [2.49, 2.49, 2.52, 2.52]}, "guest_off_its_site_Å": 0.02, "largest_move_of_a_host_atom_Å": 0.07, "the_cell's_moment_μB": 4, "moment_on_the_guest_μB": 2.59, "highest_filled_orbital": {"eV": 1.65, "percent_on_the_guest": 67}, "lowest_empty_orbital": {"eV": 2.04, "percent_on_the_guest": 59}}}}, "HSE06": {"moments_and_shares": "Hirshfeld's and Voronoi's, in our DFT code", "nearest_atoms_of_the_replaced_atom_Å": {"As": [2.46, 2.46, 2.46, 2.46]}, "by_charge": {"+1": {"nearest_atoms_Å": {"As": [2.46, 2.46, 2.47, 2.47]}, "guest_off_its_site_Å": 0.05, "largest_move_of_a_host_atom_Å": 0.05, "the_cell's_moment_μB": 2, "moment_on_the_guest_μB": 1.59, "highest_filled_orbital": {"eV": -0.15, "percent_on_the_guest": 34}, "lowest_empty_orbital": {"eV": 1.76, "percent_on_the_guest": 38}}, "0": {"nearest_atoms_Å": {"As": [2.49, 2.49, 2.49, 2.49]}, "guest_off_its_site_Å": 0.05, "largest_move_of_a_host_atom_Å": 0.1, "the_cell's_moment_μB": 3, "moment_on_the_guest_μB": 2.16, "highest_filled_orbital": {"eV": 1.06, "percent_on_the_guest": 40}, "lowest_empty_orbital": {"eV": 2.14, "percent_on_the_guest": 37}}, "-1": {"nearest_atoms_Å": {"As": [2.51, 2.51, 2.53, 2.54]}, "guest_off_its_site_Å": 0.02, "largest_move_of_a_host_atom_Å": 0.09, "the_cell's_moment_μB": 4, "moment_on_the_guest_μB": 2.69, "highest_filled_orbital": {"eV": 1.56, "percent_on_the_guest": 41}, "lowest_empty_orbital": {"eV": 2.43, "percent_on_the_guest": 30}}}}, "DD-RSH-CAM": {"moments_and_shares": "Hirshfeld's and Voronoi's, in our DFT code", "nearest_atoms_of_the_replaced_atom_Å": {"As": [2.46, 2.46, 2.46, 2.46]}, "by_charge": {"+1": {"nearest_atoms_Å": {"As": [2.47, 2.47, 2.47, 2.48]}, "guest_off_its_site_Å": 0.06, "largest_move_of_a_host_atom_Å": 0.05, "the_cell's_moment_μB": 2, "moment_on_the_guest_μB": 1.65, "highest_filled_orbital": {"eV": -0.25, "percent_on_the_guest": 10}, "lowest_empty_orbital": {"eV": 1.91, "percent_on_the_guest": 36}}, "0": {"nearest_atoms_Å": {"As": [2.49, 2.49, 2.49, 2.5]}, "guest_off_its_site_Å": 0.06, "largest_move_of_a_host_atom_Å": 0.11, "the_cell's_moment_μB": 3, "moment_on_the_guest_μB": 2.23, "highest_filled_orbital": {"eV": 0.98, "percent_on_the_guest": 39}, "lowest_empty_orbital": {"eV": 2.31, "percent_on_the_guest": 36}}, "-1": {"nearest_atoms_Å": {"As": [2.51, 2.51, 2.54, 2.54]}, "guest_off_its_site_Å": 0.01, "largest_move_of_a_host_atom_Å": 0.09, "the_cell's_moment_μB": 4, "moment_on_the_guest_μB": 2.75, "highest_filled_orbital": {"eV": 1.51, "percent_on_the_guest": 40}, "lowest_empty_orbital": {"eV": 2.6, "percent_on_the_guest": 28}}}}}, "structure": {"host": {"relaxed_in": "r²SCAN", "relaxed_by": "our DFT code", "cell": {"a": 5.679}, "sites": [["Al", "4a", 0, 0, 0], ["As", "4c", 0.25, 0.25, 0.25]], "starting_structure": "a measured one from the Crystallography Open Database"}, "defect_in_r²SCAN": {"supercell_vectors_Å": [[-8.518, 0.0, 8.518], [0.0, 8.518, 8.518], [-8.518, 8.518, 0.0]], "the_16_nearest_atoms_from_the_guest_by_charge_Å": {"+1": [["As", 1.44, -1.4, -1.45], ["As", -1.45, -1.4, 1.44], ["As", 1.41, 1.48, 1.41], ["As", -1.42, 1.47, -1.41], ["Al", 0.03, -2.82, 2.87], ["Al", 2.87, -2.82, 0.03], ["Al", -0.04, -2.82, -2.87], ["Al", -2.88, -2.82, -0.04], ["Al", 2.86, 0.03, 2.86], ["Al", -2.86, 0.03, -2.86], ["Al", 2.86, 0.09, -2.87], ["Al", -2.87, 0.09, 2.86], ["Al", -0.04, 2.91, 2.85], ["Al", 2.85, 2.91, -0.04], ["Al", 0.03, 2.9, -2.86], ["Al", -2.86, 2.91, 0.03]], "0, not settled": [["As", 1.49, 1.34, 1.49], ["As", -1.41, -1.48, 1.45], ["As", 1.44, -1.47, -1.41], ["As", -1.48, 1.37, -1.49], ["Al", -2.84, 2.79, 0.01], ["Al", 0.01, 2.79, -2.85], ["Al", 2.86, 2.79, 0.01], ["Al", 0.01, 2.79, 2.86], ["Al", -2.84, -0.03, 2.86], ["Al", 2.86, -0.03, -2.84], ["Al", -2.84, -2.88, 0.0], ["Al", 0.0, -2.88, -2.85], ["Al", -2.86, -0.07, -2.87], ["Al", 2.87, -2.89, 0.02], ["Al", 0.03, -2.89, 2.87], ["Al", 2.89, -0.07, 2.89]], "-1, not settled": [["As", -1.42, -1.47, 1.43], ["As", 1.42, -1.47, -1.43], ["As", -1.44, 1.48, -1.45], ["As", 1.44, 1.48, 1.45], ["Al", -2.82, 0.0, 2.82], ["Al", -2.82, 0.04, -2.82], ["Al", 2.82, 0.0, -2.82], ["Al", 2.82, 0.04, 2.82], ["Al", -2.83, -2.83, 0.0], ["Al", 2.83, -2.83, 0.0], ["Al", 0.0, -2.84, -2.84], ["Al", 0.0, -2.84, 2.84], ["Al", -2.82, 2.87, -0.02], ["Al", 2.82, 2.86, 0.02], ["Al", -0.02, 2.87, -2.82], ["Al", 0.02, 2.87, 2.83]]}}}, "notes": {"on all the methods": ["Charges from +3 to −3 were calculated, in a supercell of 54 atoms whose images lie 12.0 Å apart. There, at one mean-value k-point, away from Γ, VASP relaxed 49 defect structures with PBEsol, and then, with r²SCAN, the best at each charge that the defect held. A relaxation stops, often at its first step in the second functional, once it is predicted to gain under 4 meV more in the first or 8 meV in the second (16 after its first step), and that gain is counted. One that runs out of steps may have up to 50 meV left. The size correction (after Kumagai and Oba) uses a static permittivity of 10.3. Of the structures in PBEsol, 20 began from random distortions, at charges of +3, +2, +1, 0 and −1. Where PBEsol left other forms near the best there, the lowest few were relaxed in r²SCAN too. Last, two in PBEsol began from the best structure of a nearby charge. That stage found no clearly lower state that is counted. Afterwards the best structure was relaxed again in r²SCAN with another net moment: 4 μB at −1 and 5 μB at −2. Such starting structures were picked by the spins that a hybrid or a second code had found in a first pass, by close d orbitals, or by the next charge's new spin. That gave a lower state, in the first supercell by 0.05 eV at −1 (from 0 to 4 μB) and 0.11 eV at −2 (from 1 to 5 μB).", "Only the nearest neighbours are listed, so longer bonds may be left out.", "Every value leaves out spin–orbit coupling, which in r²SCAN narrows the host's gap by 0.09 eV (5%). It is strong in the 5d shell of W, so any level or spin that involves that shell is less sure.", "The host was relaxed with its symmetry kept. On a coarser k-mesh that both codes took, VASP's gap with the supercell's PAW files differs from our DFT code's in HSE06 by +0.011 eV (+0.5%), and in DD-RSH-CAM by +0.055 eV (+2.5%). The conduction-band bottom is set by our DFT code's gap, so depths below it from VASP's cells would change by as much against VASP's own.", "DD-RSH-CAM's share of exact exchange comes from the electronic permittivity in r²SCAN, and wasn't made self-consistent. Fitted to the screening in the random-phase approximation on r²SCAN's bands, its inverse range is 1.19 Å⁻¹.", "The search can still miss a lower structure. In 91 settled defects of a random sample, twelve further random starting structures at each charge that they held lowered the least energy at some Fermi level by over 0.1 eV in 11, in r²SCAN's first supercell. The median of those falls was 0.4 eV (17% of the gap), and the largest 1.9 eV. Counting unstable charges too, 27 of 424 states fell by over 0.1 eV. This record's values include no such further random structures.", "To scale any error here, 0.1 eV is 4.8% of this crystal's gap in HSE06. The tests and other runs of ours that the methods' notes cite mostly used earlier builds of the programs."], "on r²SCAN": ["Aligned by the mean electrostatic potential, HSE06's valence-band top lies 0.24 eV below r²SCAN's, and its conduction-band bottom 0.05 eV above r²SCAN's, whose gap is 1.81 eV with the supercell's settings. Unless it is said below, a deep level stays put while those edges move, so its depth changes by that edge's shift.", "With r²SCAN, VASP also relaxed the states that are stable or nearly so in a larger supercell, of 128 atoms whose images lie 16.1 Å apart, and corrected them likewise. That changed their energies by −0.01 eV at +2, +0.02 eV at +1, +0.10 eV at 0 and +0.04 eV at −1. The results include those changes, while the structures and the relaxation that follows a capture are the first cell's. Any other charge takes the change of the nearest one that was repeated. Counting from the valence-band top, the first cell alone gave (+1/0) at 1.41 eV.", "At a charge of +1, with two unpaired electrons and 87% of the atoms' spin on one W, it has 4 As at 2.48 Å, where Al had 4 As at 2.46 Å. At a charge of 0, with three unpaired electrons and 87% of the atoms' spin on one W, it has 4 As at 2.50 Å, where Al had 4 As at 2.46 Å. At a charge of −1, with four unpaired electrons and 87% of the atoms' spin on one W, it has 4 As at 2.49 to 2.52 Å, where Al had 4 As at 2.46 Å.", "At a charge of 0 the defect can capture a hole from the valence-band top, which frees 1.48 eV. The atoms then move, by 2.1 amu^½ Å in mass-weighted distance, and give 0.20 eV to phonons, so the emission peaks at 1.28 eV. Of that relaxation, 0.05 eV is the correction for the cell's size, mostly for the ions' polarisation beyond it. The motion and its forces are only those within the cell. By the forces that set off that motion, the phonons' mean energy is 33 meV, and so the Huang–Rhys factor is 6.1. That makes the band 0.19 eV wide at half its height in the cold, and 0.26 eV at 300 K. The two states' parabolas cross 2.0 eV up, which is the classical barrier to capture without light. Any error in HSE06's gap passes into these energies. Stiff modes rule the phonons' mean energy, so the Huang–Rhys factor is a lower bound. This isn't the light of a transition within W's own d or f shells, which wasn't calculated. In our tests of an earlier version of this method in GaN, emission peaks were 0.15 to 0.9 eV too low, or 4 to 26% of its gap.", "Where W has a partly filled d or f shell, its levels are less sure, since r²SCAN misplaces such a shell. The spin isn't settled, since in the first supercell, with one unpaired electron the charge of 0 lies only about 0.10 eV higher than with three; and with no unpaired electrons the charge of −1 lies only about 0.05 eV higher than with four.", "With the Fermi level at the valence-band top, the formation energy is 11.16 eV at a charge of −3. By these runs that charge is never stable, and in a larger cell the defect may not keep it.", "At a charge of −2, where it isn't stable, the last carriers may be the band's own, which only so small a cell holds near the defect. The level (0/−1) lies inside r²SCAN's own conduction band, and would leave the gap if it moved with that edge to HSE06's. The level (0/−1) lies so near the conduction-band bottom that the charge −1 may not be stable.", "The chemical potentials rest on energies at 0 K in r²SCAN, by our DFT code, of the elements, the host and any competing phases, each relaxed within its symmetry and searched for lower magnetic states in small cells. Those phases were picked from lists of known and predicted crystals by earlier calculations and learned potentials' estimates, so one may have been missed. Unmeasured cells that seem to be only the host with a little of the guest weren't counted."], "on HSE06": ["Our DFT code then relaxed the perfect cell and eleven of the defect's structures in HSE06, on the same lattice. The perfect cell's atoms hardly moved. The valence-band top is the perfect cell's highest level, moved by HSE06's step from its k-point to the true top, and the gap of 2.1 eV is HSE06's by our DFT code.", "At each structure's end our DFT code searched for a lower electronic state, with the net spin free. The atoms were held in that search, so it can miss a state that is lower only once they have moved. For the states that count it found none more than 0.03 eV lower.", "With r²SCAN, VASP also relaxed the states that are stable or nearly so in a larger supercell, of 128 atoms whose images lie 16.1 Å apart, and corrected them likewise. That changed their energies by −0.01 eV at +2, +0.02 eV at +1, +0.10 eV at 0 and +0.04 eV at −1. HSE06 wasn't run in that cell, and its energies at those charges are given the same changes. Any other charge takes the change of the nearest one that was repeated.", "As the Fermi level rises through the gap, the defect's charge goes from +1 to 0, then −1. (+1/0) lies 1.34 eV above the valence-band top and 0.75 eV below the conduction-band bottom. (0/−1) lies 1.95 eV above the valence-band top and 0.14 eV below the conduction-band bottom.", "Counting from the valence-band top, the study from r²SCAN's energies, in the same gap, has (+1/0) at 1.48 eV; (0/−1) at 2.04 eV.", "At a charge of +1, with two unpaired electrons and 79% of the atoms' spin on one W, it has 4 As at 2.47 Å, where Al had 4 As at 2.46 Å. At a charge of 0, with three unpaired electrons and 72% of the atoms' spin on one W, it has 4 As at 2.49 Å, where Al had 4 As at 2.46 Å. At a charge of −1, with four unpaired electrons and 67% of the atoms' spin on one W, it has 4 As at 2.51 to 2.54 Å, where Al had 4 As at 2.46 Å.", "The defect's own relaxation in HSE06 gained 0.01 eV at +3, 0.00 eV at +2, 0.00 eV at +1, 0.00 eV at 0, 0.00 eV at −1, 0.01 eV at −2 and 0.01 eV at −3.", "At a charge of 0 the defect can capture a hole from the valence-band top, which frees 1.34 eV. The atoms then move, by 2.3 amu^½ Å in mass-weighted distance, and give 0.21 eV to phonons, so the emission peaks at 1.13 eV. Of that relaxation, 0.05 eV is the correction for the cell's size, mostly for the ions' polarisation beyond it. The motion and its forces are only those within the cell. By the forces that set off that motion, the phonons' mean energy is 35 meV, and so the Huang–Rhys factor is 6.1. That makes the band 0.20 eV wide at half its height in the cold, and 0.26 eV at 300 K. The two states' parabolas cross 1.5 eV up, which is the classical barrier to capture without light. Any error in HSE06's gap passes into these energies. Stiff modes rule the phonons' mean energy, so the Huang–Rhys factor is a lower bound. This isn't the light of a transition within W's own d or f shells, which wasn't calculated. This hybrid's light, as it's calculated here, wasn't checked against measurement.", "Where W has a partly filled d or f shell, its levels are less sure, since its starting structures and spins come from semilocal functionals, and a hybrid too can misplace such a shell."], "on DD-RSH-CAM": ["Our DFT code then relaxed the perfect cell and eleven of the defect's structures in DD-RSH-CAM, on the same lattice. The perfect cell's atoms hardly moved. The valence-band top is the perfect cell's highest level, moved by DD-RSH-CAM's step from its k-point to the true top, and the gap of 2.2 eV is DD-RSH-CAM's by our DFT code. DD-RSH-CAM's share of exact exchange falls from 100% at short range to 12% at long range, which is the inverse of the crystal's electronic permittivity, and is half way between at 0.4 Å.", "At each structure's end our DFT code searched for a lower electronic state, with the net spin free. The atoms were held in that search, so it can miss a state that is lower only once they have moved. For the states that count it found none more than 0.03 eV lower.", "With r²SCAN, VASP also relaxed the states that are stable or nearly so in a larger supercell, of 128 atoms whose images lie 16.1 Å apart, and corrected them likewise. That changed their energies by −0.01 eV at +2, +0.02 eV at +1, +0.10 eV at 0 and +0.04 eV at −1. DD-RSH-CAM wasn't run in that cell, and its energies at those charges are given the same changes. Any other charge takes the change of the nearest one that was repeated.", "As the Fermi level rises through the gap, the defect's charge goes from +1 to 0, then −1. (+1/0) lies 1.39 eV above the valence-band top and 0.85 eV below the conduction-band bottom. (0/−1) lies 2.01 eV above the valence-band top and 0.22 eV below the conduction-band bottom.", "Counting from the valence-band top, the study from r²SCAN's energies, in HSE06's gap of 2.1 eV, has (+1/0) at 1.48 eV; (0/−1) at 2.04 eV. That puts (+1/0) 0.61 eV and (0/−1) 0.05 eV below HSE06's conduction-band bottom.", "At a charge of +1, with two unpaired electrons and 82% of the atoms' spin on one W, it has 4 As at 2.47 Å, where Al had 4 As at 2.46 Å. At a charge of 0, with three unpaired electrons and 74% of the atoms' spin on one W, it has 4 As at 2.49 Å, where Al had 4 As at 2.46 Å. At a charge of −1, with four unpaired electrons and 69% of the atoms' spin on one W, it has 4 As at 2.51 to 2.54 Å, where Al had 4 As at 2.46 Å.", "The defect's own relaxation in DD-RSH-CAM gained 0.01 eV at +3, 0.00 eV at +2, 0.00 eV at +1, 0.00 eV at 0, 0.00 eV at −1, 0.01 eV at −2 and 0.01 eV at −3.", "At a charge of 0 the defect can capture a hole from the valence-band top, which frees 1.39 eV. The atoms then move, by 2.5 amu^½ Å in mass-weighted distance, and give 0.23 eV to phonons, so the emission peaks at 1.16 eV. Of that relaxation, 0.05 eV is the correction for the cell's size, mostly for the ions' polarisation beyond it. The motion and its forces are only those within the cell. By the forces that set off that motion, the phonons' mean energy is 34 meV, and so the Huang–Rhys factor is 6.6. That makes the band 0.21 eV wide at half its height in the cold, and 0.27 eV at 300 K. The two states' parabolas cross 1.5 eV up, which is the classical barrier to capture without light. Any error in DD-RSH-CAM's gap passes into these energies. Stiff modes rule the phonons' mean energy, so the Huang–Rhys factor is a lower bound. This isn't the light of a transition within W's own d or f shells, which wasn't calculated. This hybrid's light, as it's calculated here, wasn't checked against measurement.", "Where W has a partly filled d or f shell, its levels are less sure, since its starting structures and spins come from semilocal functionals, and a hybrid too can misplace such a shell."]}, "run_times": ["HSE06 single point, with a search for lower states, in our DFT code, 2 runs (54 atoms): 132 to 179 s each on 8 vCPUs (AMD EPYC).", "HSE06 relaxation, with a search for lower states, in our DFT code, 12 runs (54 atoms): 67 to 2,923 s each on 8 vCPUs (AMD EPYC, Intel Xeon).", "HSE06 band edges of the host in our DFT code (2 atoms): 9 s on 16 vCPUs (Intel Xeon).", "DD-RSH-CAM single point, with a search for lower states, in our DFT code, 2 runs (54 atoms): 214 to 579 s each on 8 vCPUs (AMD EPYC, Intel Xeon).", "DD-RSH-CAM relaxation, with a search for lower states, in our DFT code, 13 runs (54 atoms): 252 to 1,971 s each on 8 vCPUs (AMD EPYC, Intel Xeon).", "DD-RSH-CAM band edges of the host in our DFT code (2 atoms): 17 s on 16 vCPUs (Intel Xeon).", "HSE06 single point of a reference in our DFT code, 2 runs (1 atoms): 9 to 14 s each on 8 vCPUs (AMD EPYC).", "r²SCAN single point, with a search for lower states, in our DFT code, 4 runs (54 atoms): 31 to 178 s each on 8 vCPUs (AMD EPYC, Intel Xeon).", "r²SCAN single point of a reference in our DFT code, 2 runs (1 atoms): 2 to 4 s each on 8 vCPUs (AMD EPYC)."]}